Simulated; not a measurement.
{"formula": "Rb3LiPa2Te6", "space_group": "C2/m", "property": "effective masses", "method": {"name": "r²SCAN+rVV10 without spin–orbit coupling or phonons, as the bare bands' conductivity masses, averaged over each edge's carriers at 300 K", "program": "The DFT code and BoltzTraP2 26.3.1"}, "notes": ["A carrier's mass is the harmonic mean over directions.", "The distance to the next band is the least at one k-point, among the states within 0.1 eV of the edge.", "The moments are held in their order, which a real crystal may have lost at 300 K. Another order, even of nearly the same energy, can halve or double a heavy mass.", "Values are capped at 50 mₑ. A heavier mass is only rough, and the interpolation's noise can make it far too light.", "In reality an actinide's 5f bands are much changed by spin–orbit coupling and by correlation, which are left out, so the figures for any edge that is made of them are only a rough guide.", "Coordinates of k are in the reciprocal axes of the conventional cell.", "The remaining notes are on the crystal's structure and ground state.", "Few compounds of Pa have been made, so a missing competing phase is likelier than usual.", "A partly filled 5f shell has several states in r²SCAN, and a calculation can end in one that is up to 0.1 eV per atom above the lowest, with another gap and another ranking of the magnetic orders.", "With moments on an open 5f shell, the gap in r²SCAN+rVV10 was typically one to two thirds of HSE06's in our tests, both without spin–orbit coupling, which may narrow them.", "With spin–orbit coupling a gap in r²SCAN+rVV10 is usually too narrow, so it needn't be nearer the real one than the gap without.", "r²SCAN+rVV10 can choose the wrong magnetic order, or give one to a crystal that really has none."], "caution": "Some of these results are doubtful; see the notes after them.", "values": {"electron_mass_mₑ": 20, "electron_masses_by_direction_mₑ": {"at 2° from a": 16, "along b": 20, "at 2° from the normal to the ab plane": 25}, "electron_density_of_states_mass_mₑ": 17, "effective_density_of_conduction_states_at_300_K_per_cm3": 1.8e+21, "conduction_bottom_at": "zone-boundary point k = (0.5, 0.5, −0.5)", "distance_to_the_next_conduction_band_of_its_spin_eV": 0.0, "hole_mass_mₑ": "over 50", "hole_masses_by_direction_mₑ": {"along c": "over 50", "along b": "over 50", "normal to the bc plane": "over 50"}, "hole_density_of_states_mass_mₑ": 28, "effective_density_of_valence_states_at_300_K_per_cm3": 3.7e+21, "valence_top_at": "zone-boundary point k = (0, 1, 0)", "distance_to_the_next_valence_band_of_its_spin_eV": 1.15}, "structure": {"cell": {"a": 7.884, "b": 13.661, "c": 8.777, "beta": 107.33}, "sites": [["Rb", "2a", 0, 0, 0], ["Rb", "4g", 0, 0.338, 0], ["Li", "2d", 0, 0.5, 0.5], ["Pa", "4h", 0, 0.1672, 0.5], ["Te", "4i", 0.2268, 0, 0.6996], ["Te", "8j", 0.2381, 0.3294, 0.7026]], "relaxed_in": "r²SCAN+rVV10", "starting_structure": "a calculated one from the Alexandria database"}, "ground_state": {"method": "r²SCAN+rVV10", "program": "dft", "energy_above_hull_meV_per_atom": 15, "magnetic_order": "antiferromagnetic"}, "notes_on_the_results": {"notes": ["The valence band comes within 0.02 eV of its top at the zone-boundary point k = (0.5, 0.5, −0.5) too.", "Holes, whose edge lies at the zone-boundary point k = (0, 1, 0): 1400 mₑ along c, 3300 along b and 3300 normal to the bc plane, with a harmonic mean of 2300. Their band comes within 0.02 eV of that edge at the zone-boundary point k = (0.5, 0.5, −0.5), where the gap counts as direct. Their density-of-states mass, with all bands and valleys, is 28.1 mₑ. At the edge's own wavevector, the next band of its spin lies 1.18 eV lower. Among the states within 0.1 eV of the edge, that vertical distance falls to about 1.15 eV.", "HSE06 puts the conduction bottom at zone-boundary point k = (0, 1, 0), so the electrons' masses may differ from these.", "The gap of these bands, 0.92 eV, is well under HSE06's, 2.47, so their edges may be other states than the real ones, or have other shapes.", "The remaining notes are on the crystal's structure and ground state.", "The ground state's moments on protactinium are the spins alone, without the orbital moments that spin–orbit coupling brings. The real moments on protactinium, and their order, may be quite different, or they may vanish."], "on_the_method": {"known_error": "We have no test on magnets or on bands as narrow as its electrons' and holes', whose masses depend strongly on the functional, and whose real carriers often hop as small polarons."}}, "run_times": {"this_property": ["r²SCAN+rVV10 single point with band energies, 4 runs (12 atoms, 100 k-points, spin-polarised): from 48 s (bands at 39 k-points) to 2.5 min (bands at 320 k-points) on 16 vCPUs (Intel Xeon), summing to 7.4 min.", "BoltzTraP2, band interpolation and Boltzmann transport (12 atoms, 12 bands, 231 irreducible k-points): 3 s on 4 vCPUs (Intel Xeon).", "Together these used 2.0 vCPU-hours."]}}